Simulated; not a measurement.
{"formula": "CoIrF6", "space_group": "R-3", "property": "quasiparticle band gap", "method": {"name": "G₀W₀ from HSE06, without phonons or spin–orbit coupling", "program": "VASP 6.6.1", "known_error": "In our tests on 15 magnetic insulators of 3d metals, G₀W₀ from HSE06 was within 0.45 eV of the measured gap, mostly an optical one, in five of divalent manganese, and 0.8 to 1.8 eV too wide in the others, but in one more, which r²SCAN leaves nearly without a gap, it was 1.1 eV too narrow."}, "notes": ["The d orbitals of Co are filled as in the ground state, but neither HSE06 nor G₀W₀ has a U.", "Whether the gap is direct is judged in the zone of the magnetic cell, which is twice as large as the crystal's primitive cell and folds its bands.", "Spin–orbit coupling on Ir could move the gap by tenths of an eV or more, either way.", "HSE06 can hold up moments and open a false gap in a compound that is really a metal, as many with one d electron or a mixed valence are.", "Excitations within a partly filled d shell can absorb light far below this gap.", "VASP gives the quasiparticle levels, in the ground state's magnetic order, and our own scripts extrapolate them in k-points and basis and interpolate them between k-points.", "The remaining notes are on the crystal's structure and ground state.", "The magnetic orders were compared without spin–orbit coupling, which is strong on Ir, and can change which is lowest.", "r²SCAN+U can choose the wrong magnetic order, or give one to a crystal that really has none."], "caution": "Some of these results are doubtful; see the notes after them.", "structure": {"cell": {"a": 5.02, "c": 13.694}, "sites": [["Co", "3a", 0, 0, 0], ["Ir", "3b", 0, 0, 0.5], ["F", "18f", -0.0098, 0.3477, 0.7512]], "relaxed_in": "r²SCAN+U (U = 2.3 eV on Co)", "starting_structure": "a calculated one from the Open Quantum Materials Database"}, "values": {"band_gap_eV": 3.35, "gap_type": "indirect, but nearly direct", "least_direct_gap_eV": 3.38, "numerical_error_eV": 0.13, "band_gap_with_spin_orbit_eV": null, "band_gap_in_HSE06_eV": 1.93, "quasiparticle_weight_at_valence_top": 0.76, "quasiparticle_weight_at_conduction_bottom": 0.78}, "ground_state": {"method": "r²SCAN+U", "program": "our DFT code", "energy_above_hull_meV_per_atom": 0, "band_gap_eV": 0.53, "band_gap_with_spin_orbit_eV": 0.35, "magnetic_order": "antiferromagnetic"}, "notes_on_the_results": {"notes": ["Other k-points, in another valley or along a flat band, lie so near an edge in energy that whether the gap is direct is too close to tell.", "By their charge within the atoms' spheres, the states at the top are 48% Co d, 28% Ir d and 17% F p, and those at the bottom 71% Ir d and 20% F p. In these runs HSE06's own gap is 1.93 eV, and these two states lie 1.99 eV apart in it. The electrons' permittivity ε∞, in the RPA on HSE06's orbitals, is 2.6 on the finest mesh. The quasiparticles' weights Z are 0.76 at the top and 0.78 at the bottom.", "Convergence: meshes of 8 and 12 k-points, with the screening and the empty bands cut off at 100 eV, put the two edge states 3.33 eV apart. Extrapolating the mesh changes that by −0.01 eV, and extrapolating the basis by +0.04 eV. These steps are numerical, and only their sum is G₀W₀'s gap. The basis's effect was found by G₀W₀ from r²SCAN+U on a coarse mesh, with cutoffs of up to 390 eV, and carried to these states by a fit on their orbitals. The gap's numerical error is about ±0.13 eV, mostly from the basis.", "With spin–orbit coupling and the spins along c, the gap is 3.38 eV. The shifts are those of like states in self-consistent r²SCAN+U, at the edges' k-points and others near them in energy. That run has a U of 4 eV, starts from the collinear filling of the d orbitals, and tries no other. These values with the coupling are unsure, since on Ir the coupling may be strong enough to reorder a shell or to bring another level to the gap, which such shifts would miss.", "The remaining notes are on the crystal's structure and ground state.", "In its magnetic order, a distortion strains the crystal by up to 1.2% and shifts atoms by up to 0.03 Å, which is averaged out in the structure that is given."]}, "run_times": {"this_property": ["Our DFT code, r²SCAN+U single point with band energies (16 atoms, 216 k-points, bands at 5 k-points, spin-polarised): 21 s on 16 vCPUs (Intel Xeon)."]}}